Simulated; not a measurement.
{"formula": "PbVI4", "space_group": "C2/m", "property": "magnetocrystalline anisotropy and orbital moments", "method": {"name": "r²SCAN with spin–orbit coupling, in the projected form, by second variation", "program": "dft", "known_error": "On insulators with first-row d³ or high-spin d⁵ ions in our tests, it missed the measured anisotropy by up to 0.35 meV per magnetic atom. On eight of those in the DFT code, second variation missed by up to 0.13 meV, which was half of that crystal's measured value, and gave the wrong sign for one with a tiny anisotropy. r²SCAN has no unique form for spins that can tilt. On 60 random magnets with small cells, in the DFT code but with older PAW data and coarser k-meshes, the spin–orbit part in its multicollinear form, which we trust less, differed from the projected form's by a median of 21%, and had the other sign for 6. In the projected form, second variation came within 10% of self-consistent runs for 56 of the 58 of those that had both."}, "notes": ["These values belong to the calculated collinear order, which may well not be the real one, and another order would have others.", "The anisotropy is for 0 K, and includes the dipolar energy. We haven't tested the orbital moments against measurements.", "An element's sites are numbered as they come in the structure.", "The remaining notes are on the crystal's structure and ground state.", "In our tests on five chlorides and bromides, the gap in r²SCAN with a U was up to 1.5 eV too narrow.", "With spin–orbit coupling a gap in r²SCAN+U+rVV10 is usually too narrow, so it needn't be nearer the real one than the gap without.", "r²SCAN+U+rVV10 can choose the wrong magnetic order, or give one to a crystal that really has none."], "caution": "Some of these results are doubtful; see the notes after them.", "structure": {"cell": {"a": 16.001, "b": 4.278, "c": 7.711, "beta": 120.47}, "sites": [["Pb", "2a", 0, 0, 0], ["V", "2d", 0, 0.5, 0.5], ["I", "4i", 0.1202, 0, 0.4833], ["I", "4i", 0.3715, 0, 0.0686]], "relaxed_in": "r²SCAN+U+rVV10 (U = 1 eV on V)", "starting_structure": "a calculated one from the Alexandria database"}, "values": {"anisotropy_constant_MJ_per_m3": 0.019, "anisotropy_energy_meV_per_magnetic_atom": 0.026, "easy_axis": "b", "hard_axis": "[0.31 0 1]", "direction_is_clear_of_the_known_error": false, "spin_magnetisation_T": 0.15, "orbital_moments_μB": {"spins along b": {"Pb": -0.004, "V": 0.012, "I1": 0.003}, "spins along [1 0 −0.40]": {"Pb": -0.003, "V": 0.021, "I1": 0.003}}}, "ground_state": {"method": "r²SCAN+U+rVV10", "program": "dft", "energy_above_hull_meV_per_atom": 33, "magnetic_order": "ferromagnetic", "kind_of_order_is_decided_in_this_method": false}, "notes_on_the_results": {"notes": ["Spin–orbit coupling is added to the collinear state by second variation. In r²SCAN the spin moments within atomic spheres are V 2.70 μB. This calculation leaves out the U, so its moments and gap differ from the ground state's. Without spin–orbit coupling, and on a rough k-mesh, the gap is about 1.9 eV.", "The easiest direction comes out as b. Spins along [1 0 −0.40] cost 0.0263 meV per magnetic atom more, and along [0.31 0 1], the hardest, 0.2193. The barrier between the first two is K = 0.0185 MJ/m³, to within about 0.0003 from the k-points and their smearing. K is less than semilocal functionals usually miss by in an insulator, so which direction is easier isn't settled.", "In meV per magnetic atom, the energy along [1 0 −0.40] less that along b is made of +0.0106 from spin–orbit coupling in second variation and +0.0157 from the dipolar fields between the atoms (without a sample's shape). Half the change in each element's spin–orbit energy is Pb +0.0888, V +0.0158, I −0.0706. That splits what two elements cause together equally between them, and would add up to the first part if second order were exact. Here the shares add up to +0.0341, which is far from it, so they are at best a rough guide to which element causes the anisotropy.", "Orbital moments are means over a site's atoms, projected on orthogonalised (Löwdin) atomic orbitals, in second variation, and positive where parallel to the atom's spin.", "The anisotropy field 2|K|/M would be 0.303 T and the hardness 0.99, but no field, magnetic hardness or energy product is given as a value, since K's sign isn't settled.", "The elements' parts nearly cancel, so second variation may be far off a self-consistent result.", "The dipolar part is summed over the spin density of the run without spin–orbit coupling. It leaves out each atom's field on itself, taking an atom to be all the points that lie nearest to it. With touching spheres as the atoms, it would be +0.0149 meV per magnetic atom, in place of +0.0157.", "In its projected form, r²SCAN sees the spin density only along the direction that is being tested, so a tilt of the spins away from that direction has no exchange field.", "The finest k-mesh has 384 points, with a smearing of 0.05 eV. The directions are compared by their free energies at that smearing. The PAW data and the cutoff, of 429 eV, are the defaults of the DFT code.", "The remaining notes are on the crystal's structure and ground state.", "The magnetic order is undecided, since the lowest states are too close to rank with confidence.", "The gap depends on the order: in r²SCAN+U+rVV10 and on the same k-points, another state, with opposed spins and no net moment, has a gap that is 0.30 eV wider."]}, "run_times": {"this_property": ["r²SCAN single point (6 atoms, 48 k-points, spin-polarised): 11 s on 4 vCPUs (Intel Xeon).", "NumPy and SciPy, dipolar sum over the spin density: 4 s on 4 vCPUs (Intel Xeon).", "r²SCAN single point with force-theorem magnetic anisotropy, continued from the converged state, 2 runs (6 atoms, 48 k-points, spin-polarised): 26 s and 70 s (384-point k-mesh for the non-self-consistent bands) on 4 vCPUs (Intel Xeon).", "Together these used 7.4 vCPU-minutes."]}}